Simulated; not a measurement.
{"formula": "Bi2Se2S", "space_group": "Pnma", "property": "point defect", "of": {"defect": "Er on Bi's site", "site": ["Bi", "4c", 0.0131, 0.25, 0.1656]}, "method": {"name": "r²SCAN+rVV10 supercell at one k-point, searched from several starting structures in PBEsol, corrected for its size, and set against HSE06's band edges, with the 4f electrons of Er held in the core, as many as Er³⁺ has", "program": "VASP 6.6.1, with our DFT code for the band edges and the permittivity, and pydefect 0.10.1 for the correction", "known_error": "This sort of defect wasn't checked systematically, but donors' levels deeper than 0.1 eV were 0.4 eV from measured ones on average, and anion vacancies' 0.6 eV; any level at which the 4f shell of Er gains or loses an electron is missing, and so is any charge that needs one; formation energies were 0.5 eV off for Schottky and Frenkel pairs, nearly all in halides, and a like calculation of neutral oxygen vacancies was 0.8 eV off."}, "notes": ["Charges from +2 to −2 were calculated, in a supercell of 60 atoms whose images lie 11.4 Å apart. There, at one mean-value k-point, away from Γ, VASP relaxed 19 defect structures with PBEsol, and then, with r²SCAN+rVV10, the best at each charge that the defect held. A relaxation stops, often at its first step in the second functional, once it is predicted to gain under 4 meV more in the first or 8 meV in the second, and that gain is counted. One that runs out of steps may have up to 50 meV left. The size correction (after Kumagai and Oba) uses a static permittivity of 21 to 110 by axis. Of two sites it is on the one that is lowest at a charge of 0, by 0.34 eV in PBEsol. Its other charges were started only there, and on another site its levels may differ.", "The 4f electrons of Er are held in the core, so any band edge, level or trapping that they would bring is left out.", "An electron that might trap itself beside it wasn't sought. This Er has no valence electron left to give once the defect's charge is 0, so at +2 the further holes are on the host's atoms. Only the nearest neighbours are listed, so longer bonds may be left out.", "The remaining notes are on the crystal's structure and ground state.", "Without spin–orbit coupling, the gap in r²SCAN+rVV10 of a compound of Pb, Bi or Po can be far wider than the real one, as it is in PbTe and Bi₂Te₃.", "With spin–orbit coupling a gap in r²SCAN+rVV10 is usually too narrow, so it needn't be nearer the real one than the gap without."], "caution": "Some of these results are doubtful; see the notes after them.", "values": {"host_band_gap_eV": 1.54, "stable_charges": [2, 0], "further_charges_may_be_stable": true, "transition_levels": [{"charges": "+2/0", "above_valence_band_eV": 0.31, "below_conduction_band_eV": 1.23}], "formation_energy_with_fermi_level_at_valence_band_top_eV": {"+2": -0.16, "0": 0.46, "-2": 3.59}, "formation_energy_with_fermi_level_in_mid_gap_eV": 0.46, "growth_for_these_energies": {"favours_the_defect": "most", "chemical_potentials_from_elements_at_0_K_eV": {"Er": -4.92, "Bi": 0.0}, "in_equilibrium_with": ["the phases into which the crystal would decompose, in its place", "solid Bi₂S₃ from the Materials Project", "solid Er₂S₃ from the Materials Project"]}}, "structure": {"cell": {"a": 11.651, "b": 4.084, "c": 11.366}, "sites": [["Bi", "4c", 0.0131, 0.25, 0.1656], ["Bi", "4c", 0.3387, 0.25, 0.9627], ["Se", "4c", 0.0526, 0.25, 0.6337], ["Se", "4c", 0.2217, 0.25, 0.2994], ["S", "4c", 0.3815, 0.25, 0.5546]], "relaxed_in": "r²SCAN+rVV10", "starting_structure": "a calculated one from the Materials Project"}, "ground_state": {"method": "r²SCAN+rVV10", "program": "our DFT code", "energy_above_hull_meV_per_atom": 9, "magnetic_order": "none"}, "notes_on_the_results": {"notes": ["Aligned by the mean electrostatic potential, HSE06's valence-band top lies 0.21 eV below r²SCAN+rVV10's, and its conduction-band bottom 0.07 eV above r²SCAN+rVV10's, whose gap is 1.26 eV with the supercell's settings. These values leave out spin–orbit coupling, which narrows the ground state's gap by 0.47 eV. Unless it is said below, a deep level stays put while those edges move, so its depth changes by that edge's shift.", "The level (+2/0) is where those two charges cross, but the charge +1 may be stable between them, since its electron might trap itself in so polar a crystal, and no distortion that would trap it was calculated. The charge of 0 may not be stable at all, since the state at a charge of +1 may lie lower. No negative state was found to be stable in the gap (though the crossing (0/−2) lies only 0.03 eV inside the conduction band).", "At a charge of 0, it has 3 S at 2.69 to 2.76 Å and 4 Se at 2.91 to 3.22 Å, where Bi had 3 S at 2.70 to 2.93 Å and 4 Se at 2.87 to 3.42 Å. At a charge of +2, it has 3 S at 2.66 to 2.75 Å and 4 Se at 2.79 to 3.06 Å, where Bi had 3 S at 2.70 to 2.93 Å and 4 Se at 2.87 to 3.42 Å, and lies 0.5 Å off the site, and one S atom has moved 0.9 Å off its site, and two S have formed a bond of 2.09 Å.", "At a charge of −2 it or the atoms near it can rearrange, but the best such structure that was found misses being stable by 0.07 eV where it comes nearest: it has 3 S at 2.72 Å and 4 Se at 2.92 to 3.25 Å, where Bi had 3 S at 2.70 to 2.93 Å and 4 Se at 2.87 to 3.42 Å, and one Bi atom has moved 0.8 Å off its site.", "These energies put the crystal 8 meV per atom above its competing phases of other formulas, which is within the functional's error, so it is taken as level with them, which narrows the chemical potentials' range or fixes them.", "These further numbers aren't settled. With a calculated band mass of 0.57 free-electron masses, a hydrogen-like model would bind the electron at a charge of +1 by under 0.01 eV.", "With the Fermi level less than 0.08 eV above the valence-band top its energy is below zero, so it would form until it had pushed the Fermi level back.", "The remaining notes are on the crystal's structure and ground state.", "The crystal lies 9 meV per atom above another structure of this formula, one built by analogy with a form of Bi₂Te₂S, in space group R-3m.", "The ground state's band edges weren't searched for again with spin–orbit coupling, so its gap with that may be too wide."]}, "run_times": {"this_property": ["Our DFT code, r²SCAN single point, 2 runs (20 atoms): 18 s (20 k-points) and 24 s (84 k-points) on 4 vCPUs.", "Our DFT code, r²SCAN single point with band energies, 3 runs (20 atoms, 20 k-points): from 26 s (bands at 24 k-points) to 33 s (bands at 18 k-points) on 4 vCPUs (Intel Xeon), summing to 91 s.", "Our DFT code, HSE06 single point with band energies (20 atoms, 32 k-points, bands at 4 k-points): 3.4 min on 32 vCPUs (AMD EPYC).", "Our DFT code, r²SCAN single point with band energies (20 atoms, 63 k-points, bands at 4 k-points): 36 s on 4 vCPUs (AMD EPYC).", "Our DFT code, r²SCAN DFPT Γ-point phonons, permittivity and Born charges with their ground state (20 atoms, 40 k-points, further k-points of its own for the field's response): 3.8 min on 16 vCPUs (AMD EPYC).", "pydefect, finite-size charge corrections, 17 runs: 3 to 5 s each on 4 vCPUs (AMD EPYC), summing to 64 s.", "Its runs, timed or not, include those on the perfect crystal, and any on an element, but not those behind its hull of competing phases."]}}